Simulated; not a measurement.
{"material": "amorphous SiO₂/largely crystalline HfO₂ with an oxide layer of 75% Lu and 25% P", "family": "dipole layers between amorphous silica and largely crystalline hafnia", "design": {"dopant": "Lu", "codopant": "P", "share": 25}, "added_cations_1e14_per_cm2": {"Lu": 5.44, "P": 1.81}, "method": "Learned potentials made this structure. NEP89 quenched the two films, and PET-MAD relaxed them, and then, with every mass set to 25 u, melted the middle of the stack at 5000 K, held it at 3200 K for 4.5 ps, cooled it to 1400 K in 9 ps and then to 100 K, and relaxed it. r²SCAN at 500 eV (PAW, Γ point, dipole correction) then relaxed it for up to 12 steps, towards 0.12 eV/Å. Atoms tagged 0 stayed where the potentials put them, and those tagged 2 moved as one body. The undoped stacks' and crystalline oxides' values were calculated beforehand in the DFT code, with the same PAW files. A threshold shift is the vacuum step of a blank, which is the same stack with a layer of HfO₂, less this stack's. In trials with P alone, no chain of bonds joined the silica to the hafnia in 3 of 16 cells. The shift of such a cell is that of two separate faces with the oxide between them, and not of a bonded gate stack.", "check_against_measurements": "This method missed its check: for six elements, differences between mean shifts were 0.32 V off, where 0.25 was allowed and predicting no change gives 0.44. That supports a large change's direction, and not its size. The other quantities are unchecked. No measured shift was compared for Lu. No measured shift was compared for P.", "limits": "There is no silicon channel, gate metal or fixed charge, and the layer was put at the interface by hand. The potentials have no explicit long-range electrostatics. PET-MAD's energies favour large dipoles more than r²SCAN's do, so it probably exaggerates differences between layers. The slab's free faces can set its gap. The melt's height is fixed by an assumed volume for each oxide, which the added thickness mostly repeats.", "note": "This is one small glass. Its step scatters from glass to glass by 0.6 to 1.2 V, depending on the layer, so only the mean of many is a prediction. A state's shares are as the DFT code divides it among the atoms, and another division would give other shares.", "zero_of_the_shifts": "The blank only adds HfO₂ to HfO₂, which should shift nothing, yet its vacuum step lies 0.26 ± 0.05 V from that of the stack with no layer, for an unknown cause. So the zero of these shifts is unsure by about that much, and those from the blank were mostly more negative than the measured ones.", "threshold_shift_of_all_cells_V": {"mean": -0.301, "standard_error": 0.088, "cells": 125, "mean_from_the_stack_with_no_layer": -0.046}, "r2SCAN": {"vacuum_step_hafnia_less_silica_eV": -1.716, "slab_gap_eV": 4.532, "highest_filled_state_shares": {"O": 0.9, "Si": 0.03, "Hf": 0.0, "Lu": 0.07, "P": 0.0}, "lowest_empty_state_shares": {"O": 0.39, "Si": 0.0, "Hf": 0.61, "Lu": 0.0, "P": 0.0}, "threshold_shift_V": 0.123, "largest_force_left_eV_per_angstrom": 0.101, "dopants": {"Lu": {"effective_coordination_number": 4.6, "oxygen_bond_angstrom": 2.165, "share_of_its_oxygens_on_Si": 0.48, "share_of_its_oxygens_on_Hf": 0.43}, "P": {"effective_coordination_number": 3.97, "oxygen_bond_angstrom": 1.543, "share_of_its_oxygens_on_Si": 0.12, "share_of_its_oxygens_on_Hf": 0.38}}, "Si_O_Si_bridges": 41, "oxygens_on_one_Si": 14, "O_O_bonds": 0}, "structure_from_the_learned_potentials": {"cell_angstrom": [10.5, 10.5, 29.0], "elements": "O O O Si O O Si O O Si Si Si O O Si Si O Si O Si O Si Si Si O O Si O Si O O O Si Si O O Si O O Si O O Si O O O O O O O O O O Si O Si Si O O Si O O O O O O O O Si O O O O O O O Hf Hf Hf Hf Hf Hf O Hf O Hf O O O O Hf O Hf O O O Hf O O Hf O O O O O O Hf Hf O O O O Hf Hf O O O O O O O O O O Hf O O O O O Hf Hf Hf Hf O Hf O Hf O O O O O Hf O O O Lu Lu P O O Lu O P O O O O Lu O Lu Lu O O O", "tags": "1001000010000011101111011111001000101000010000101111001100011000011101012112222121111112122211222211221111112121212121112122212122112222121212211111111111111111111111", "positions_angstrom": [[2.776, 1.763, 12.173], [1.394, 6.51, 7.27], [8.62, 4.161, 5.013], [0.336, 6.795, 10.879], [8.257, 10.079, 8.552], [5.277, 7.773, 5.484], [3.845, 8.242, 6.052], [9.301, 0.424, 6.451], [5.042, 8.367, 9.982], [4.896, 7.31, 8.763], [1.675, 0.043, 8.638], [8.517, 4.153, 8.141], [9.757, 8.275, 7.184], [2.667, 0.768, 7.601], [8.358, 10.368, 10.131], [8.51, 5.156, 11.014], [6.59, 1.724, 12.333], [6.628, 7.547, 6.338], [4.213, 6.01, 9.474], [3.381, 1.056, 10.83], [6.404, 2.612, 9.597], [10.038, 9.338, 12.361], [4.367, 3.67, 6.055], [5.536, 9.286, 11.225], [10.376, 7.736, 12.144], [10.149, 5.341, 11.151], [7.855, 6.323, 16.06], [5.374, 6.251, 14.405], [2.022, 5.938, 5.887], [6.277, 7.185, 7.905], [9.676, 9.729, 10.811], [3.202, 4.806, 5.921], [3.911, 0.792, 6.591], [8.727, 9.536, 7.102], [8.473, 1.414, 10.571], [3.847, 7.892, 7.656], [3.955, 6.604, 13.637], [3.892, 2.138, 5.632], [4.679, 3.568, 7.645], [0.535, 7.675, 7.99], [0.061, 2.708, 6.181], [3.217, 5.157, 14.102], [7.195, 4.681, 5.683], [7.486, 8.92, 6.27], [1.434, 8.998, 8.234], [0.747, 5.16, 5.17], [8.65, 9.544, 13.261], [3.81, 9.864, 5.81], [10.366, 7.234, 9.396], [7.953, 3.743, 11.573], [5.796, 8.665, 12.686], [3.999, 2.025, 9.714], [7.202, 4.192, 7.221], [10.064, 4.243, 5.832], [7.19, 7.701, 15.517], [3.289, 5.883, 10.828], [5.148, 2.332, 8.573], [7.341, 6.294, 5.622], [0.371, 0.977, 8.437], [7.251, 2.387, 11.014], [2.196, 0.174, 10.148], [2.702, 7.331, 5.298], [9.688, 4.899, 7.284], [8.979, 2.593, 8.257], [5.714, 4.137, 5.205], [1.939, 6.796, 10.75], [2.843, 4.418, 11.235], [8.224, 5.023, 9.428], [9.943, 1.676, 7.306], [4.112, 6.6, 12.044], [5.21, 1.019, 7.586], [4.404, 10.449, 11.461], [10.019, 0.813, 23.987], [2.908, 4.297, 20.18], [6.832, 7.383, 19.091], [1.27, 3.206, 21.971], [3.022, 4.623, 22.453], [1.27, 1.96, 23.559], [8.276, 7.205, 23.562], [4.586, 4.725, 15.721], [6.522, 4.624, 22.452], [8.256, 3.048, 19.93], [3.93, 0.266, 15.488], [8.248, 8.726, 19.753], [10.488, 4.309, 13.632], [6.283, 5.504, 18.681], [6.628, 5.361, 16.617], [8.281, 8.454, 21.98], [1.848, 2.232, 14.678], [1.272, 5.734, 22.172], [10.023, 9.869, 22.465], [1.273, 8.455, 21.979], [1.35, 2.917, 19.84], [8.493, 5.524, 14.701], [10.026, 8.501, 23.942], [3.021, 8.503, 23.935], [8.271, 1.958, 23.557], [3.02, 3.256, 23.928], [9.04, 6.548, 17.112], [2.988, 5.353, 18.324], [10.02, 3.254, 23.933], [4.771, 0.485, 22.169], [10.105, 4.364, 20.366], [10.084, 9.714, 20.344], [8.559, 9.804, 18.164], [3.209, 1.703, 19.981], [4.948, 8.34, 19.756], [1.102, 2.836, 16.433], [4.773, 5.738, 22.164], [9.89, 1.917, 19.5], [6.519, 3.254, 23.923], [10.175, 1.348, 16.422], [3.019, 9.871, 22.462], [10.021, 5.627, 18.618], [3.026, 6.06, 23.981], [1.599, 1.718, 18.081], [8.273, 0.481, 22.173], [9.753, 7.24, 19.776], [4.128, 6.367, 16.852], [1.513, 6.7, 18.73], [3.021, 0.815, 23.984], [4.833, 4.092, 18.242], [1.269, 0.483, 22.174], [4.769, 3.211, 21.969], [6.521, 9.872, 22.461], [6.639, 1.937, 19.703], [6.523, 6.061, 23.98], [3.038, 9.269, 20.202], [8.277, 3.206, 21.971], [8.274, 5.734, 22.169], [10.169, 0.415, 18.12], [4.883, 2.816, 19.846], [4.77, 1.961, 23.553], [4.774, 7.207, 23.559], [10.022, 6.059, 23.985], [10.023, 4.621, 22.457], [6.418, 4.408, 20.381], [1.273, 7.206, 23.564], [2.817, 4.161, 16.585], [6.524, 8.503, 23.933], [6.484, 9.578, 20.375], [4.772, 8.46, 21.977], [6.519, 0.814, 23.982], [1.095, 8.371, 19.835], [10.045, 4.139, 16.066], [4.935, 2.695, 15.375], [4.552, 9.026, 17.923], [7.688, 1.056, 13.934], [1.986, 3.712, 12.984], [5.021, 1.278, 16.009], [8.214, 4.554, 18.617], [0.738, 10.104, 13.077], [4.939, 8.158, 15.925], [6.973, 9.838, 10.746], [9.384, 4.18, 14.661], [3.464, 7.97, 14.361], [7.779, 6.378, 11.71], [8.493, 2.972, 14.438], [4.466, 6.432, 19.44], [2.478, 0.397, 13.796], [1.028, 4.204, 18.272], [7.449, 7.633, 13.291], [3.144, 0.174, 18.403], [1.209, 9.578, 18.222], [6.365, 0.661, 15.557], [4.78, 1.39, 17.525]]}, "structure_after_r2SCAN": {"cell_angstrom": [10.5, 10.5, 29.0], "elements": "O O O Si O O Si O O Si Si Si O O Si Si O Si O Si O Si Si Si O O Si O Si O O O Si Si O O Si O O Si O O Si O O O O O O O O O O Si O Si Si O O Si O O O O O O O O Si O O O O O O O Hf Hf Hf Hf Hf Hf O Hf O Hf O O O O Hf O Hf O O O Hf O O Hf O O O O O O Hf Hf O O O O Hf Hf O O O O O O O O O O Hf O O O O O Hf Hf Hf Hf O Hf O Hf O O O O O Hf O O O Lu Lu P O O Lu O P O O O O Lu O Lu Lu O O O", "tags": "1001000010000011101111011111001000101000010000101111001100011000011101012112222121111112122211222211221111112121212121112122212122112222121212211111111111111111111111", "positions_angstrom": [[2.971, 1.569, 12.116], [1.394, 6.51, 7.27], [8.62, 4.161, 5.013], [0.315, 6.7, 10.88], [8.257, 10.079, 8.552], [5.277, 7.773, 5.484], [3.845, 8.242, 6.052], [9.301, 0.424, 6.451], [5.147, 8.28, 10.025], [4.896, 7.31, 8.763], [1.675, 0.043, 8.638], [8.517, 4.153, 8.141], [9.757, 8.275, 7.184], [2.667, 0.768, 7.601], [8.451, 10.331, 10.126], [8.464, 5.091, 11.002], [6.497, 1.653, 12.248], [6.628, 7.547, 6.338], [4.134, 6.013, 9.392], [3.518, 0.874, 10.778], [6.432, 2.607, 9.554], [10.221, 9.325, 12.254], [4.367, 3.67, 6.055], [5.695, 9.13, 11.281], [10.216, 7.671, 12.101], [10.094, 5.281, 11.166], [8.171, 5.854, 15.823], [5.585, 5.809, 14.238], [2.022, 5.938, 5.887], [6.277, 7.185, 7.905], [9.858, 9.775, 10.724], [3.202, 4.806, 5.921], [3.911, 0.792, 6.591], [8.727, 9.536, 7.102], [8.465, 1.366, 10.596], [3.847, 7.892, 7.656], [4.152, 6.212, 13.536], [3.892, 2.138, 5.632], [4.679, 3.568, 7.645], [0.535, 7.675, 7.99], [0.061, 2.708, 6.181], [3.418, 4.762, 13.96], [7.195, 4.681, 5.683], [7.486, 8.92, 6.27], [1.434, 8.998, 8.234], [0.747, 5.16, 5.17], [8.885, 9.622, 13.182], [3.81, 9.864, 5.81], [10.406, 7.182, 9.398], [7.923, 3.683, 11.57], [6.002, 8.559, 12.762], [4.069, 1.923, 9.723], [7.202, 4.192, 7.221], [10.064, 4.243, 5.832], [7.534, 7.254, 15.296], [3.265, 5.767, 10.758], [5.148, 2.332, 8.573], [7.341, 6.294, 5.622], [0.371, 0.977, 8.437], [7.224, 2.345, 10.986], [2.288, 0.06, 10.118], [2.702, 7.331, 5.298], [9.688, 4.899, 7.284], [8.979, 2.593, 8.257], [5.714, 4.137, 5.205], [1.922, 6.714, 10.894], [2.804, 4.282, 11.053], [8.2, 5.009, 9.42], [9.943, 1.676, 7.306], [4.219, 6.346, 11.948], [5.21, 1.019, 7.586], [4.506, 10.259, 11.49], [10.355, 0.113, 23.708], [3.254, 3.638, 19.914], [7.152, 6.758, 18.819], [1.606, 2.506, 21.692], [3.358, 3.923, 22.174], [1.606, 1.261, 23.28], [8.612, 6.505, 23.283], [4.873, 4.238, 15.496], [6.858, 3.924, 22.173], [8.592, 2.407, 19.65], [4.013, -0.076, 15.57], [8.584, 8.084, 19.458], [10.605, 3.736, 13.329], [6.639, 4.875, 18.419], [6.949, 4.879, 16.344], [8.617, 7.755, 21.701], [2.124, 1.832, 14.496], [1.607, 5.034, 21.893], [10.358, 9.17, 22.186], [1.609, 7.755, 21.7], [1.693, 2.254, 19.579], [8.843, 5.118, 14.473], [10.362, 7.802, 23.663], [3.357, 7.804, 23.656], [8.607, 1.258, 23.278], [3.355, 2.556, 23.649], [9.33, 6.03, 16.911], [3.317, 4.749, 18.11], [10.356, 2.554, 23.654], [5.106, -0.215, 21.89], [10.413, 3.724, 20.095], [10.412, 9.066, 20.065], [8.895, 9.161, 17.869], [3.526, 1.06, 19.736], [5.286, 7.701, 19.508], [1.375, 2.295, 16.241], [5.109, 5.038, 21.885], [10.227, 1.262, 19.259], [6.855, 2.555, 23.644], [10.44, 0.839, 16.215], [3.355, 9.172, 22.182], [10.336, 5.0, 18.347], [3.362, 5.361, 23.702], [1.919, 1.096, 17.821], [8.609, -0.218, 21.894], [10.082, 6.597, 19.517], [4.453, 5.814, 16.671], [1.827, 6.072, 18.474], [3.357, 0.115, 23.705], [5.189, 3.517, 17.96], [1.605, -0.217, 21.895], [5.104, 2.512, 21.69], [6.857, 9.173, 22.182], [6.997, 1.283, 19.462], [6.859, 5.362, 23.701], [3.357, 8.626, 19.937], [8.613, 2.506, 21.692], [8.61, 5.035, 21.89], [10.486, -0.204, 17.846], [5.227, 2.149, 19.508], [5.106, 1.261, 23.274], [5.11, 6.508, 23.28], [10.358, 5.36, 23.706], [10.359, 3.921, 22.178], [6.768, 3.745, 20.1], [1.609, 6.506, 23.284], [3.142, 3.611, 16.373], [6.86, 7.804, 23.654], [6.836, 8.925, 20.11], [5.108, 7.76, 21.698], [6.855, 0.115, 23.702], [1.419, 7.736, 19.551], [10.396, 3.686, 15.812], [5.325, 2.17, 15.266], [4.901, 8.465, 17.708], [7.645, 0.845, 13.79], [2.155, 3.405, 12.826], [5.264, 0.787, 15.963], [8.546, 3.909, 18.312], [1.064, 9.838, 12.905], [5.291, 7.618, 15.756], [7.157, 9.658, 10.822], [9.622, 3.732, 14.468], [3.7, 7.555, 14.321], [7.698, 6.314, 11.638], [8.612, 2.602, 14.39], [4.804, 5.803, 19.218], [2.839, 0.045, 13.632], [1.345, 3.576, 18.04], [7.836, 7.621, 13.159], [3.439, -0.456, 18.138], [1.525, 8.947, 17.937], [6.494, 0.016, 15.446], [5.137, 0.912, 17.492]]}, "run_times": ["melt and quench of 2 cells with the learned potential PET-MAD, 64 runs (166 atoms): 4,031 to 7,036 s each on 4 vCPUs (AMD EPYC).", "r²SCAN relaxation, 126 runs (166 atoms): 109 to 1,159 s each on 16 vCPUs (AMD EPYC, Intel Xeon).", "HSE06 single point, 4 runs (166 atoms): 487 to 1,197 s each on 16 vCPUs (AMD EPYC, Intel Xeon)."]}